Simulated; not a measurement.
{"what": "Modifying a surface, as before an etch: added O, on bare Ag(111)", "coverage": "6 O atoms in the cell, which is 6.9 per nm², or 1/2 for each (1×1) cell of the unreconstructed face", "series": "The coverage changes, through 1, 3, 4, 6, 9, 12, 18 and 24 in the cell.", "method": "Plane-wave PAW DFT in our DFT code, with a smooth cutoff centred on 570 eV, a shifted 4×4 mesh, a dipole correction, and Gaussian smearing of 0.2 eV, extrapolated to zero. Slabs and gases were relaxed in r²SCAN+rVV10. RPBE and rev-vdW-DF2 are single points on the r²SCAN+rVV10 structures and lattice, and of those only rev-vdW-DF2 has dispersion. The cell keeps the untreated lattice, so a modified layer can be strained. Energies have no zero-point, thermal or spin–orbit terms, and none is a barrier. Each slab's energy had a search for lower electronic states, spin-polarised ones included. Each gas is the lowest of a few shapes, in each functional's own lowest spin, which needn't be the measured ground state.", "starting_surface": "Ag₆₀, over 86.3 Å². The slab was cut from the bulk crystal, with 5 atomic layers. The lowest 2 are held at the bulk's places.", "search": "Basin hopping with short anneals, on the learned potentials PET-MAD-XS and PET-MAD-S (1.6), which have no spin, tried 9,450 structures, with the added atoms on the surface, in its bonds and beneath it. From the lowest, 200 more were tried on another learned potential. The lowest structures on like materials, at a lower coverage (repeated at other sites) and with other added elements were also tried here, first on a learned potential. The surface's own atoms could move, but none was added or lost. A structure didn't count if a molecule had come off, if two like added atoms had bonded, if one lay among the held atoms, or if it stood over 6 Å above the starting top. DFT calculated 20 of them and relaxed 10, with PET-MAD-S choosing the optimiser's steps. DFT ranked them without spin, apart from the few that had a search for lower states. The lowest in this cell needn't be the real surface's form, nor one that it can reach.", "known_errors": "This kind's check against measurements passed for structures, and missed for energies and levels. In r²SCAN+rVV10, 25 bond lengths of adatoms on metals, Si and Ge were off by a mean 1.3% (0.03 Å), and the commonest site was right in all 30 layers, though for I on Ni(100) the lowest structure was a rebuilt one, and not the measured overlayer. It overbound H, O, Cl and I on metals by a mean 12% of the bond to the free atom (0.41 eV in 14 cases, against a mark of 8%), and by 28% in the four with a halogen. On those 14, rev-vdW-DF2 erred by 12% and RPBE by 5%. They take the lowest calculated coverage, which can be below the measured one. In r²SCAN+rVV10, eight changes of a work function, ionisation energy or electron affinity were off by a mean 38% (0.51 eV, against a mark of 25%), and 11 of 12 measured signs were right. The largest error was 87% (2.6 eV), for O on diamond, where the search found a rebuilt layer that the real surface needn't have. Against nine measured enthalpies of reactions among main-group gases, the bare electronic energies were off by a mean 2% (0.16 eV) in r²SCAN+rVV10, 8% in RPBE, 5% in rev-vdW-DF2 and 2% in HSE06. Against four of tungsten's fluorides, which also lack spin–orbit coupling, r²SCAN+rVV10 overbound by a mean 7% (0.9 eV). Removal energies haven't been checked against measurements, and aren't etch rates. They can jump by several eV between coverages, with how well the hole heals. Of about 1,600 whose remaining atoms another calculation also reached, a fifth were over 10% lower with the rest in its lowest known form. RPBE's removal energies can be far below the others'. In one test each on Si, TiN and HfO₂, relaxing the slabs in RPBE at its own volume raised them by 1, 5 and 19% (up to 0.65 eV), which closed under a fifth of that difference. A second search, twice as hard and from another seed, ended over 0.05 eV a cell above or below the first in 3 of 78 plain overlayers, and in 33 of 76 rebuilt layers. Those 33 differed by a median 3% of the mean reaction energy (0.04 eV), and four by over 10%. On the same structures and one k-point, VASP differed from our DFT code by a mean 0.7% in both 173 reaction energies (0.01 eV) and 100 removal energies (0.03 eV). Lower structures can still have been missed. A rebuilt layer's shift of levels depends on the structure that its search ended in, which all the methods share. In 76 such layers a second search moved it by a mean 22% (0.24 eV) in r²SCAN+rVV10, and by up to 2 eV, with a change of sign. It moved 78 plain overlayers' shifts by a mean 4%, and seven of those by 0.05 to 0.5 eV. ", "lowest_structure_in_r²SCAN+rVV10": "Back bonds broken in the cell: 18. Added atoms that lie beneath a neighbour: 4. Atoms other than H, N, O, S and halogens that lie over 1.2 Å from the starting places that they best match: 4 Ag (up to 4.8 Å; 2 lifted by over 1.5 Å, and at most 2.2). New bonds among the surface's own atoms: 4 Ag–Ag.", "reaction_energies_eV (negative is downhill)": [{"reaction": "1/2 O₂(g) → O(surface)", "mean_from_the_starting_surface": {"r²SCAN+rVV10": -0.59, "RPBE": -0.14, "rev-vdW-DF2": -0.5}, "methods_on_its_sign": "they agree", "mean_from_4_to_6_in_the_cell": {"r²SCAN+rVV10": -0.6, "RPBE": -0.26, "rev-vdW-DF2": -0.51}}, {"reaction": "O(g) → O(surface)", "mean_from_the_starting_surface": {"r²SCAN+rVV10": -3.43, "RPBE": -3.03, "rev-vdW-DF2": -3.58}, "methods_on_its_sign": "they agree"}, {"reaction": "H₂O(g) → O(surface) + H₂(g)", "mean_from_the_starting_surface": {"r²SCAN+rVV10": 1.89, "RPBE": 2.23, "rev-vdW-DF2": 1.93}, "methods_on_its_sign": "they agree"}], "taking_off_an_atom": {"about": "The energy to take one atom of the surface into the gas, alone or with ligands from within 5 Å. PET-MAD-S ranked up to 12 unlike atoms that have enough within that reach, mostly with only their own and the nearest others, and DFT relaxed what the easiest of those left behind. That had no further search, so each value is an upper bound on its reaction's energy in this cell. A lone atom was taken from a modified site. Bonds and moves are net changes, since a like atom can drop into the hole. Only these products were tried.", "from_this_surface": [{"leaves_as": "Ag(g)", "its_unpaired_electrons_in_r²SCAN+rVV10": 1, "energy_eV": {"r²SCAN+rVV10": 3.39, "RPBE": 1.96, "rev-vdW-DF2": 2.91}, "methods_on_the_sign": "they agree", "bonds_cut": {"Ag–Ag": 7, "Ag–O": 2}, "atoms_tried": 10, "largest_move_of_the_rest_Å": 0.51}, {"leaves_as": "AgO(g)", "its_unpaired_electrons_in_r²SCAN+rVV10": 1, "energy_eV": {"r²SCAN+rVV10": 4.57, "RPBE": 3.1, "rev-vdW-DF2": 4.16}, "methods_on_the_sign": "they agree", "bonds_cut": {"Ag–Ag": 4, "Ag–O": 4}, "net_bonds_gained_by_the_rest": {"Ag–Ag": 4}, "its_ligands": "It had 1 of its 1 ligand already.", "atoms_tried": 12, "largest_move_of_the_rest_Å": 1.17}], "from_the_starting_surface": [{"leaves_as": "Ag(g)", "its_unpaired_electrons_in_r²SCAN+rVV10": 1, "energy_eV": {"r²SCAN+rVV10": 3.88, "RPBE": 2.57, "rev-vdW-DF2": 3.41}, "methods_on_the_sign": "they agree", "bonds_cut": {"Ag–Ag": 9}, "atoms_tried": 1, "largest_move_of_the_rest_Å": 0.06}]}, "the_modified_layer": {"about": "All in r²SCAN+rVV10, as means over each group. For the surface's own atoms, two numbers are the values before and after the modification. Bonds are judged by distance. A back bond joins two of the starting surface's atoms, other than H and terminal groups, and counts as broken once it's 25% longer or another atom has gone into it. ICOHP (more negative for a stronger covalent bond, and not a bond energy) and the bond order ICOBI come from our DFT code's own, still provisional projection, and compare only between bonds of the same elements. Bader's charges are left out where their basins are in doubt. Löwdin's depend on the projection, and show only trends.", "added_atoms": [{"atoms": "3 O, bonded to 4 Ag, with at least one of those over 0.6 Å above it", "height_over_those_Å": 0.24, "Bader_charge_e": -0.99, "Löwdin_charge_e": -0.98, "O–Ag": {"length_Å": 2.166, "range_Å": [2.07, 2.37], "ICOHP_eV": -1.85, "ICOBI": 0.29}}, {"atoms": "1 O, bonded to 3 Ag", "height_over_those_Å": 1.03, "Bader_charge_e": -0.92, "Löwdin_charge_e": -0.91, "O–Ag": {"length_Å": 2.064, "ICOHP_eV": -2.5, "ICOBI": 0.43}}, {"atoms": "1 O, bonded to 5 Ag", "height_over_those_Å": 0.22, "Bader_charge_e": -0.99, "Löwdin_charge_e": -0.99, "O–Ag": {"length_Å": 2.281, "range_Å": [2.15, 2.44], "ICOHP_eV": -1.33, "ICOBI": 0.22}}, {"atoms": "1 O, bonded to 5 Ag, with at least one of those over 0.6 Å above it", "height_over_those_Å": 0.35, "Bader_charge_e": -1.0, "Löwdin_charge_e": -1.01, "O–Ag": {"length_Å": 2.339, "range_Å": [2.16, 2.58], "ICOHP_eV": -1.13, "ICOBI": 0.19}}], "lowest_and_highest_added_atom_over_the_starting_top_Å": [-0.54, 2.89], "mean_distance_to_the_nearest_like_added_atom_Å": {"O": 3.63}, "the_surface's_atoms": [{"atoms": "4 Ag, bonded to 1 O of the added atoms", "rise_Å": 0.0, "Bader_charge_e": [0.02, 0.17], "change_of_Löwdin_charge_e": 0.13, "back_bonds_an_atom": {"before": 12.0, "kept": 10.8, "broken": 1.2}, "kept_back_bonds": {"to": "Ag", "length_Å": [2.88, 2.901], "ICOHP_eV": [-0.6, -0.56], "ICOBI": [0.083, 0.081]}}, {"atoms": "7 Ag, bonded to 2 O of the added atoms", "rise_Å": 0.32, "Bader_charge_e": [-0.02, 0.44], "change_of_Löwdin_charge_e": 0.42, "back_bonds_an_atom": {"before": 9.0, "kept": 7.4, "broken": 1.6, "new": {"Ag": 0.3}}, "kept_back_bonds": {"to": "Ag", "length_Å": [2.881, 3.048], "ICOHP_eV": [-0.62, -0.39], "ICOBI": [0.099, 0.059]}}, {"atoms": "2 lifted Ag, bonded to 2 O of the added atoms", "rise_Å": 2.07, "Bader_charge_e": [-0.02, 0.53], "change_of_Löwdin_charge_e": 0.5, "back_bonds_an_atom": {"before": 9.0, "kept": 3.0, "broken": 6.0, "new": {"Ag": 1.0}}, "kept_back_bonds": {"to": "Ag", "length_Å": [2.883, 2.962], "ICOHP_eV": [-0.67, -0.37], "ICOBI": [0.109, 0.059]}}, {"atoms": "1 Ag, bonded to 3 O of the added atoms", "rise_Å": 0.1, "Bader_charge_e": [-0.02, 0.53], "change_of_Löwdin_charge_e": 0.48, "back_bonds_an_atom": {"before": 9.0, "kept": 6.0, "broken": 3.0, "new": {"Ag": 2.0}}, "kept_back_bonds": {"to": "Ag", "length_Å": [2.881, 3.118], "ICOHP_eV": [-0.62, -0.31], "ICOBI": [0.099, 0.045]}}], "broken_back_bonds_in_the_cell": 18}, "levels_eV": {"work_function_before_and_after": {"r²SCAN+rVV10": [4.5, 4.99], "RPBE": [4.26, 4.74], "rev-vdW-DF2": [4.74, 5.21]}, "its_change": {"r²SCAN+rVV10": 0.48, "RPBE": 0.48, "rev-vdW-DF2": 0.47}}, "other_structures": {"others_that_r²SCAN+rVV10_relaxed_to_within_0.01_to_0.2_eV_a_cell": 4}, "structure": {"about": "Relaxed in r²SCAN+rVV10, in Cartesian Å, and without its 36 deepest atoms.", "cell": [[9.985, 0.0, 0.0], [-4.993, 8.648, 0.0], [0.0, 0.0, 29.0]], "added": ["O 6.08 4.83 14.29", "O -0.28 5.93 12.63", "O 3.51 7.19 12.10", "O 6.30 1.95 11.31", "O 2.35 0.48 11.21", "O -0.41 2.07 10.85"], "others": ["Ag -2.07 5.48 13.62", "Ag 4.77 6.07 13.31", "Ag 6.19 3.35 12.83", "Ag 7.36 0.23 11.73", "Ag -1.35 7.45 11.65", "Ag -0.73 4.08 11.56", "Ag -4.68 8.32 11.49", "Ag 1.71 5.82 11.46", "Ag 4.24 1.48 11.44", "Ag 1.74 2.84 11.32", "Ag 4.06 4.32 11.27", "Ag 6.55 5.67 11.20", "Ag 0.82 7.26 9.15", "Ag 8.29 2.89 9.13", "Ag 0.86 4.39 9.09", "Ag -1.63 5.76 9.09", "Ag 3.34 8.62 9.08", "Ag 3.32 5.80 9.05", "Ag 5.85 1.44 9.04", "Ag -1.69 8.64 9.02", "Ag 0.82 1.40 9.00", "Ag 3.33 2.89 8.97", "Ag 5.81 7.15 8.97", "Ag 5.82 4.30 8.96"]}, "run_times": ["r²SCAN+rVV10 relaxation of the starting surface in our DFT code, with other functionals' single points (60 atoms): 1,035 s on 16 vCPUs (AMD EPYC).", "r²SCAN+rVV10 relaxations of a gas in our DFT code, with other functionals' single points, 6 runs (1 to 3 atoms): 29 to 800 s each on 8 vCPUs (AMD EPYC, Intel Xeon).", "relaxations with the treatment undone, on the learned potential PET-MAD-S (1.6): 19 s on 32 vCPUs (AMD EPYC).", "r²SCAN+rVV10 relaxations of the surfaces that products leave behind, in our DFT code, with other functionals' single points, 2 runs (59 to 65 atoms): 558 to 1,921 s each on 32 vCPUs (AMD EPYC).", "basin hopping on the learned potentials PET-MAD-XS and PET-MAD-S (1.6), 2 runs (66 atoms): 774 to 997 s each on 16 vCPUs (AMD EPYC, Intel Xeon).", "random changes to structures, with no calculation: 7 s on 4 vCPUs (AMD EPYC).", "relaxations with a learned potential, and not DFT, 5 runs (66 atoms): 1 to 30 s each on one shared H100.", "r²SCAN+rVV10 relaxations of a coverage's candidates in our DFT code, with other functionals' single points (66 atoms): 3,698 s on 32 vCPUs (Intel Xeon 6975P-C)."]}